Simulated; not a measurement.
{"formula": "SnTe", "space_group": "Fm-3m", "property": "relaxed structure and ground state", "method": {"name": "LAK", "program": "VASP 6.6.1", "in_general": "The crystal is relaxed with density functional theory in VASP, a plane-wave PAW code, using LAK, a meta-GGA functional, with spin. DFT starts from a learned potential's guess (PET-MAD or PET-OMat) where that lies near the starting structure, and from the starting structure too where the guess goes far. A few collinear magnetic orders are tried wherever a moment survives, and the relaxation keeps the starting symmetry unless such an order lowers it. All this is at 0 K, for perfectly ordered crystals, without zero-point energy, spin–orbit coupling, a Hubbard U or long-range dispersion forces. VASP gives the energies, forces and stresses, and our own optimiser moves the atoms and the cell, with the stress corrected for the finite cutoff.", "caveats": ["Spin–orbit coupling, which is left out, may narrow or close this gap. In our tests on 257 tellurides, pooled over methods from PBE and r²SCAN to hybrids and G₀W₀, it took 0.2 eV off the gap in the median, and up to 0.6."]}, "values": {"volume_Å3_per_atom": 34.91, "density_g_per_cm3": 5.86, "formation_energy_eV_per_atom": -0.152, "band_gap_eV": 0.41, "least_direct_gap_eV": 0.41, "magnetic_order": "none"}, "structure": {"cell": {"a": 6.537}, "sites": [["Sn", "4a", 0, 0, 0], ["Te", "4b", 0.5, 0.5, 0.5]], "relaxed_in": "LAK", "starting_structure": "a measured one from the Crystallography Open Database", "before_relaxation": {"space_group": "Fm-3m", "cell": {"a": 6.32}, "sites": [["Sn", "4a", 0, 0, 0], ["Te", "4b", 0.5, 0.5, 0.5]]}}, "measured": ["Measured at an unlisted temperature: a = 6.320 Å (Russian Journal of Inorganic Chemistry 31, 729, 1986; COD 4031692). The relaxed volume is 10.7% larger."], "notes_on_the_results": {"notes": ["Relaxed SnTe: space group Fm-3m, 2 atoms in the primitive cell, 34.91 Å³ per atom, 5.86 g/cm³", "Neighbours: Sn has 6 Te at 3.27 Å [SnTe₆ octahedron]. Te has 6 Sn at 3.27 Å.", "Formation energy: −0.152 eV per atom, from grey Sn (space group Fd-3m) and trigonal Te (space group P3_121).", "Magnetism: no moments survive from a start with parallel spins.", "Band gap (LAK): 0.41 eV, direct, at L. Spin–orbit coupling, which is left out, may narrow or close this gap. In our tests on 257 tellurides, pooled over methods from PBE and r²SCAN to hybrids and G₀W₀, it took 0.2 eV off the gap in the median, and up to 0.6."]}, "run_times": {"this_calculation": ["VASP, LAK single point (2 atoms, 4×4×4 k-mesh, spin-polarised, light settings): 28 s on 4 vCPUs (AMD EPYC).", "The learned potential PET-OMat, finite-difference Hessian to precondition DFT's relaxation, 3 runs (2 atoms): 9 to 11 s each on 4 vCPUs (AMD EPYC), summing to 29 s.", "VASP, LAK relaxation, 3 runs (2 atoms): from 56 s (5×5×5 k-mesh, 3 steps) to 85 s (5×5×5 k-mesh, 4 steps) on 4 vCPUs, summing to 3.3 min.", "VASP, LAK single point with band energies (2 atoms, 7×7×7 k-mesh, bands at 88 k-points): 88 s on 4 vCPUs (AMD EPYC).", "Together these used 23 vCPU-minutes."]}}